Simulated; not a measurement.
{"material": "amorphous SiO₂/largely crystalline HfO₂ with an oxide layer of 50% Ho and 50% W", "family": "dipole layers between amorphous silica and largely crystalline hafnia", "design": {"dopant": "W", "codopant": "Ho", "share": 50}, "added_cations_1e14_per_cm2": {"Ho": 3.63, "W": 3.63}, "method": "Learned potentials made this structure. NEP89 quenched the two films, and PET-MAD relaxed them, and then, with every mass set to 25 u, melted the middle of the stack at 5000 K, held it at 3200 K for 4.5 ps, cooled it to 1400 K in 9 ps and then to 100 K, and relaxed it. r²SCAN in our DFT code at 500 eV (PAW, Γ point, dipole correction) then relaxed it for up to 12 steps, towards 0.12 eV/Å. Atoms tagged 0 stayed where the potentials put them, and those tagged 2 moved as one body. The undoped stacks' and crystalline oxides' values were calculated beforehand in our DFT code, with the same PAW files. A threshold shift is the vacuum step of a blank, which is the same stack with a layer of HfO₂, less this stack's. The learned potential is poor for open 4f shells, so it melted Y in place of Ho, and only the DFT relaxation tells the two apart. There Ho is trivalent, with its 4f electrons held in the core, so their levels are left out of the gap.", "check_against_measurements": "This method missed its check: for six elements, differences between mean shifts were 0.32 V off, where 0.25 was allowed and predicting no change gives 0.44. That supports a large change's direction, and not its size. The other quantities are unchecked. No measured shift was compared for Ho. No measured shift was compared for W.", "limits": "There is no silicon channel, gate metal or fixed charge, and the layer was put at the interface by hand. The potentials have no explicit long-range electrostatics. PET-MAD's energies favour large dipoles more than r²SCAN's do, so it probably exaggerates differences between layers. The slab's free faces can set its gap. The melt's height is fixed by an assumed volume for each oxide, which the added thickness mostly repeats.", "note": "This is one small glass. Its step scatters from glass to glass by 0.6 to 1.2 V, depending on the layer, so only the mean of many is a prediction. A state's shares are as our DFT code divides it among the atoms, and another division would give other shares.", "caution": "Some of these results are doubtful; see the notes after them.", "zero_of_the_shifts": "The blank only adds HfO₂ to HfO₂, which should shift nothing, yet its vacuum step lies 0.26 ± 0.05 V from that of the stack with no layer, for an unknown cause. So the zero of these shifts is unsure by about that much, and those from the blank were mostly more negative than the measured ones. This layer's mean shift is negative from the blank and positive from the stack with no layer, so the calculation doesn't show which way it moves a threshold.", "threshold_shift_of_all_cells_V": {"mean": -0.226, "standard_error": 0.082, "cells": 126, "mean_from_the_stack_with_no_layer": 0.037}, "r2SCAN": {"vacuum_step_hafnia_less_silica_eV": -1.341, "slab_gap_eV": 2.241, "highest_filled_state_shares": {"O": 0.95, "Si": 0.0, "Hf": 0.03, "Ho": 0.01, "W": 0.01}, "lowest_empty_state_shares": {"O": 0.37, "Si": 0.0, "Hf": 0.05, "Ho": 0.0, "W": 0.58}, "threshold_shift_V": 0.794, "largest_force_left_eV_per_angstrom": 0.115, "dopants": {"Ho": {"effective_coordination_number": 4.22, "oxygen_bond_angstrom": 2.185, "share_of_its_oxygens_on_Si": 0.44, "share_of_its_oxygens_on_Hf": 0.31}, "W": {"effective_coordination_number": 4.46, "oxygen_bond_angstrom": 1.827, "share_of_its_oxygens_on_Si": 0.06, "share_of_its_oxygens_on_Hf": 0.56}}, "Si_O_Si_bridges": 44, "oxygens_on_one_Si": 8, "O_O_bonds": 0}, "structure_from_the_learned_potentials": {"cell_angstrom": [10.5, 10.5, 30.0], "elements": "O O Si Si O O O O O Si O O O Si Si Si O O Si O Si O O Si O Si O Si O O O O O O O Si Si O Si O Si Si Si O O O Si Si O Si O O O O Si O O Si O O O O O O Si O O O O O Si O Hf O O O O Hf Hf Hf O O O O O Hf O Hf O Hf O O O O Hf Hf O O Hf O O O Hf Hf Hf O O O O Hf O O Hf O O Hf Hf O O O O O O O O Hf O Hf O O O O Hf O O O Hf Hf O Hf O O Hf O O O O Ho Ho W O O O Ho O W Ho W O O O O O O O W O O O O", "tags": "01011100010100111110101100111011011000000010000101000001101110110101001122121222111121212111222212121112122211222112112212211112111212212221121211111111111111111111111111", "positions_angstrom": [[4.548, 9.423, 6.294], [9.862, 3.506, 9.301], [1.286, 8.733, 8.903], [0.692, 2.684, 9.691], [6.591, 2.988, 12.038], [3.359, 0.671, 10.36], [8.358, 1.677, 8.464], [8.595, 7.397, 7.757], [8.01, 4.345, 7.569], [4.507, 6.312, 10.332], [7.079, 8.586, 5.804], [0.844, 1.567, 10.918], [4.397, 6.359, 8.681], [4.321, 5.8, 7.184], [5.601, 8.408, 12.25], [3.534, 0.057, 13.358], [8.943, 8.695, 10.108], [9.669, 3.707, 11.782], [9.506, 5.318, 11.648], [0.946, 1.65, 8.446], [9.351, 7.317, 9.264], [2.76, 8.645, 8.215], [5.894, 1.25, 9.694], [3.276, 3.106, 13.585], [8.089, 6.135, 5.578], [7.242, 4.876, 6.224], [7.054, 9.149, 11.929], [4.352, 1.793, 9.76], [4.781, 9.819, 12.589], [6.336, 0.711, 5.322], [4.932, 7.784, 10.882], [3.103, 5.826, 11.001], [6.229, 2.314, 7.361], [5.73, 7.376, 13.436], [1.736, 3.861, 10.004], [0.662, 1.818, 6.835], [0.393, 9.435, 6.228], [3.767, 2.085, 8.296], [6.037, 2.273, 5.764], [2.039, 2.406, 6.259], [8.977, 3.139, 8.033], [6.831, 1.205, 8.362], [1.928, 0.316, 10.983], [0.237, 0.528, 5.929], [6.647, 10.227, 7.741], [4.456, 2.57, 5.623], [3.451, 2.866, 6.878], [8.63, 9.384, 11.548], [1.895, 8.942, 5.786], [1.885, 4.812, 11.337], [9.952, 2.892, 6.75], [6.951, 3.549, 5.252], [3.434, 4.455, 7.16], [9.718, 8.455, 5.635], [8.378, 7.651, 6.17], [4.309, 3.08, 10.709], [2.098, 3.679, 12.556], [3.227, 8.516, 6.641], [8.796, 0.477, 11.856], [0.623, 5.747, 11.706], [2.082, 0.028, 12.565], [3.613, 6.975, 6.314], [4.533, 4.115, 13.182], [5.618, 5.272, 10.941], [6.135, 9.835, 6.243], [8.995, 6.038, 10.198], [0.512, 7.299, 9.079], [9.603, 8.651, 12.693], [0.296, 9.447, 7.841], [5.799, 5.492, 6.618], [5.325, 3.869, 11.722], [1.334, 9.508, 10.296], [1.472, 0.184, 23.218], [5.307, 8.938, 22.739], [6.524, 7.153, 21.089], [0.104, 0.187, 24.691], [1.242, 0.171, 20.996], [9.309, 1.933, 24.318], [1.472, 7.184, 23.217], [9.309, 8.932, 24.321], [9.285, 3.724, 20.046], [6.483, 8.773, 19.11], [3.588, 2.24, 19.666], [9.888, 3.132, 17.04], [5.352, 7.186, 24.697], [7.974, 7.214, 19.512], [8.164, 0.183, 24.747], [5.509, 5.417, 20.509], [2.584, 1.934, 22.935], [10.449, 5.351, 20.504], [4.33, 4.828, 18.97], [4.94, 0.078, 17.234], [0.105, 7.186, 24.692], [8.164, 3.684, 24.745], [4.056, 8.932, 24.322], [6.721, 7.184, 23.223], [4.745, 5.375, 15.992], [0.057, 5.439, 22.734], [1.358, 2.327, 16.64], [7.832, 1.934, 22.935], [8.607, 10.411, 14.689], [9.026, 8.873, 19.044], [8.44, 4.449, 17.79], [1.472, 3.684, 23.218], [5.092, 8.953, 20.583], [8.163, 7.183, 24.748], [5.352, 0.185, 24.696], [7.833, 5.435, 22.934], [3.982, 7.061, 20.492], [5.219, 1.796, 20.64], [7.835, 8.933, 22.935], [5.353, 3.685, 24.697], [4.056, 5.433, 24.323], [0.942, 1.895, 18.918], [2.114, 4.27, 17.048], [4.057, 1.932, 24.324], [7.689, 10.457, 19.157], [4.008, 0.115, 20.888], [0.058, 8.938, 22.735], [5.306, 5.438, 22.74], [1.134, 8.665, 18.975], [0.104, 3.685, 24.69], [2.912, 3.684, 24.745], [1.407, 7.461, 21.11], [8.372, 2.438, 14.078], [10.417, 2.153, 20.563], [9.349, 7.183, 20.976], [6.721, 0.183, 23.224], [6.522, 0.081, 21.057], [6.144, 3.632, 21.093], [9.456, 5.976, 18.754], [2.912, 0.183, 24.746], [2.541, 0.622, 19.408], [0.057, 1.938, 22.733], [2.585, 8.934, 22.931], [2.268, 0.593, 17.322], [9.308, 5.433, 24.32], [6.72, 3.684, 23.223], [5.306, 1.939, 22.739], [8.728, 1.774, 15.931], [9.223, 0.432, 20.452], [2.911, 7.183, 24.745], [10.343, 9.075, 20.585], [2.584, 5.434, 22.933], [7.968, 5.354, 16.231], [3.521, 9.04, 19.073], [6.92, 5.497, 19.073], [6.872, 1.187, 13.082], [3.228, 9.281, 16.719], [2.379, 7.4, 19.5], [1.123, 3.737, 21.153], [8.184, 7.695, 15.13], [3.349, 9.897, 14.765], [10.178, 2.069, 12.95], [3.989, 1.636, 13.227], [9.388, 8.814, 14.537], [7.077, 5.893, 14.338], [5.742, 1.69, 16.983], [0.368, 8.696, 15.441], [8.556, 5.85, 12.826], [1.608, 5.776, 19.284], [8.05, 0.446, 17.303], [2.539, 2.871, 14.975], [7.265, 2.907, 17.056], [0.179, 1.543, 15.239], [3.656, 5.111, 17.323], [4.461, 2.884, 17.037], [6.274, 1.534, 18.938], [3.14, 6.916, 17.609], [6.205, 1.384, 15.254]]}, "structure_after_r2SCAN": {"cell_angstrom": [10.5, 10.5, 30.0], "elements": "O O Si Si O O O O O Si O O O Si Si Si O O Si O Si O O Si O Si O Si O O O O O O O Si Si O Si O Si Si Si O O O Si Si O Si O O O O Si O O Si O O O O O O Si O O O O O Si O Hf O O O O Hf Hf Hf O O O O O Hf O Hf O Hf O O O O Hf Hf O O Hf O O O Hf Hf Hf O O O O Hf O O Hf O O Hf Hf O O O O O O O O Hf O Hf O O O O Hf O O O Hf Hf O Hf O O Hf O O O O Ho Ho W O O O Ho O W Ho W O O O O O O O W O O O O", "tags": "01011100010100111110101100111011011000000010000101000001101110110101001122121222111121212111222212121112122211222112112212211112111212212221121211111111111111111111111111", "positions_angstrom": [[4.548, 9.423, 6.294], [9.877, 3.519, 9.284], [1.286, 8.733, 8.903], [0.725, 2.73, 9.663], [6.664, 3.002, 11.89], [3.393, 0.689, 10.339], [8.358, 1.677, 8.464], [8.595, 7.397, 7.757], [8.01, 4.345, 7.569], [4.566, 6.359, 10.311], [7.079, 8.586, 5.804], [0.915, 1.625, 10.895], [4.397, 6.359, 8.681], [4.321, 5.8, 7.184], [5.687, 8.51, 12.157], [3.63, 0.132, 13.235], [8.971, 8.734, 10.043], [9.766, 3.774, 11.737], [9.57, 5.377, 11.621], [0.946, 1.65, 8.446], [9.359, 7.33, 9.243], [2.76, 8.645, 8.215], [5.909, 1.245, 9.699], [3.359, 3.177, 13.472], [8.089, 6.135, 5.578], [7.242, 4.876, 6.224], [7.15, 9.252, 11.879], [4.378, 1.817, 9.746], [4.871, 9.927, 12.435], [6.336, 0.711, 5.322], [5.025, 7.841, 10.812], [3.165, 5.891, 10.992], [6.229, 2.314, 7.361], [5.802, 7.517, 13.373], [1.76, 3.927, 9.946], [0.662, 1.818, 6.835], [0.393, 9.435, 6.228], [3.767, 2.085, 8.296], [6.037, 2.273, 5.764], [2.039, 2.406, 6.259], [8.977, 3.139, 8.033], [6.831, 1.205, 8.362], [1.958, 0.346, 10.945], [0.237, 0.528, 5.929], [6.647, 10.227, 7.741], [4.456, 2.57, 5.623], [3.451, 2.866, 6.878], [8.725, 9.453, 11.472], [1.895, 8.942, 5.786], [1.929, 4.883, 11.276], [9.952, 2.892, 6.75], [6.951, 3.549, 5.252], [3.434, 4.455, 7.16], [9.718, 8.455, 5.635], [8.378, 7.651, 6.17], [4.352, 3.146, 10.634], [2.158, 3.754, 12.484], [3.227, 8.516, 6.641], [8.908, 0.544, 11.758], [0.677, 5.831, 11.653], [2.138, 0.056, 12.523], [3.613, 6.975, 6.314], [4.624, 4.167, 13.086], [5.695, 5.325, 10.883], [6.135, 9.835, 6.243], [9.003, 6.063, 10.185], [0.512, 7.299, 9.079], [9.732, 8.721, 12.584], [0.296, 9.447, 7.841], [5.799, 5.492, 6.618], [5.405, 3.909, 11.634], [1.336, 9.539, 10.281], [1.531, 0.362, 23.011], [5.366, 9.116, 22.532], [6.593, 7.337, 20.884], [0.162, 0.366, 24.484], [1.318, 0.344, 20.796], [9.368, 2.112, 24.111], [1.53, 7.362, 23.01], [9.368, 9.11, 24.114], [9.354, 3.891, 19.847], [6.552, 8.936, 18.909], [3.676, 2.426, 19.458], [9.968, 3.282, 16.876], [5.411, 7.365, 24.49], [8.062, 7.381, 19.307], [8.222, 0.362, 24.539], [5.594, 5.587, 20.308], [2.643, 2.112, 22.727], [10.543, 5.534, 20.292], [4.443, 4.999, 18.758], [4.957, 0.25, 17.07], [0.163, 7.365, 24.484], [8.222, 3.862, 24.538], [4.115, 9.111, 24.115], [6.779, 7.362, 23.016], [4.835, 5.549, 15.793], [0.115, 5.618, 22.526], [1.433, 2.486, 16.497], [7.891, 2.112, 22.728], [8.794, 10.517, 14.566], [9.106, 9.043, 18.842], [8.518, 4.575, 17.644], [1.53, 3.862, 23.01], [5.172, 9.12, 20.382], [8.222, 7.361, 24.54], [5.411, 0.364, 24.488], [7.891, 5.613, 22.727], [4.052, 7.222, 20.292], [5.303, 1.979, 20.426], [7.893, 9.111, 22.728], [5.411, 3.864, 24.49], [4.115, 5.612, 24.116], [1.04, 2.087, 18.738], [2.203, 4.44, 16.838], [4.116, 2.111, 24.117], [7.754, 10.614, 18.97], [4.098, 0.298, 20.68], [0.116, 9.116, 22.527], [5.365, 5.617, 22.532], [1.215, 8.816, 18.765], [0.162, 3.863, 24.482], [2.97, 3.863, 24.538], [1.473, 7.617, 20.898], [8.45, 2.496, 13.926], [10.486, 2.335, 20.364], [9.414, 7.363, 20.777], [6.78, 0.361, 23.016], [6.6, 0.25, 20.855], [6.221, 3.806, 20.892], [9.55, 6.137, 18.564], [2.97, 0.362, 24.538], [2.629, 0.801, 19.224], [0.115, 2.117, 22.525], [2.644, 9.112, 22.724], [2.321, 0.737, 17.155], [9.367, 5.612, 24.112], [6.779, 3.862, 23.016], [5.364, 2.117, 22.532], [8.807, 1.902, 15.779], [9.306, 0.61, 20.231], [2.97, 7.362, 24.537], [10.424, 9.25, 20.367], [2.643, 5.612, 22.726], [8.036, 5.532, 16.127], [3.596, 9.205, 18.903], [7.022, 5.645, 18.914], [6.984, 1.229, 12.928], [3.245, 9.427, 16.576], [2.465, 7.551, 19.289], [1.19, 3.915, 20.948], [8.326, 7.831, 15.016], [3.522, 9.968, 14.643], [10.279, 2.135, 12.876], [4.042, 1.709, 13.085], [9.56, 8.917, 14.428], [7.148, 6.073, 14.276], [5.819, 1.818, 16.781], [0.545, 8.822, 15.335], [8.633, 5.916, 12.801], [1.704, 5.915, 19.084], [8.057, 0.572, 17.102], [2.649, 2.935, 14.867], [7.352, 3.045, 16.857], [0.272, 1.684, 15.097], [3.749, 5.267, 17.119], [4.576, 3.059, 16.825], [6.359, 1.693, 18.739], [3.223, 7.08, 17.426], [6.288, 1.472, 15.061]]}, "notes_on_the_results": {"known_limit": "Where our DFT code holds a lanthanide's 4f shell in the core, it uses pslibrary's PAW files with an added f projector. That projector was set by agreement with VASP, so a repeat in VASP isn't wholly independent. "}, "run_times": ["melt and quench of 2 cells with the learned potential PET-MAD, 64 runs (170 atoms): 2,266 to 6,085 s each on 4 vCPUs (AMD EPYC, Intel Xeon).", "r²SCAN relaxation in our DFT code, 127 runs (170 atoms): 151 to 2,371 s each on 16 vCPUs (AMD EPYC, Intel Xeon).", "HSE06 single point in our DFT code, 4 runs (170 atoms): 523 to 592 s each on 16 vCPUs (AMD EPYC)."]}